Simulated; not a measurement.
{"formula": "C2H7BF4N4O", "space_group": "P2_1/c", "property": "refractive index and optical absorption", "method": {"name": "r²SCAN+rVV10 by independent particles, moved to HSE06's gap, without excitons, local fields, phonons or spin–orbit coupling", "program": "dft", "known_error": "In our tests on three crystals of molecules or rare-gas atoms the refractive index was 6 to 9% too high, partly because their relaxed cells are denser than the measured ones."}, "notes": ["Local fields, which are strong in a molecule or a molecular ion, would lower the index most along its bonds, and can halve the birefringence, though they hardly changed a carbonate's.", "The onsets rest on HSE06's gap, which is too narrow in such crystals, and leave out excitons, which lower a real edge and so take back much of that error, or reverse it. In our two tests, that gap lay 0.3 and 0.4 eV above the measured edge of absorption.", "Coordinates of k are in the reciprocal axes of the conventional cell.", "The remaining notes are on the crystal's structure and ground state.", "In a crystal of molecules, the gap in r²SCAN+rVV10 was typically 35 to 45% narrower than by G₀W₀ in our tests."], "values": {"refractive_index_at_long_wavelengths": 1.54, "electronic_permittivity": 2.36, "refractive_index_at_589_nm": 1.55, "refractive_index_at_589_nm_by_polarisation": {"along b": 1.45, "at 43° from a": 1.58, "at 27° from c": 1.62}, "birefringence_at_long_wavelengths": 0.165, "birefringence_at_589_nm": 0.174, "abbe_number": 52, "onset_of_direct_absorption_at_1_per_μm_eV": 6.64, "onset_above_band_gap_eV": 0.02, "onset_of_direct_absorption_at_10_per_μm_eV": 6.64, "direct_absorption_at_589_nm_per_μm": 0, "efficiency_of_an_ideal_solar_cell_0.5_μm_thick_by_direct_absorption_percent": 0.0}, "structure": {"cell": {"a": 7.792, "b": 9.296, "c": 9.455, "beta": 106.1}, "sites": [["C", "4e", 0.1279, 0.2128, 0.4887], ["C", "4e", 0.1326, 0.6059, 0.1865], ["H", "4e", 0.0887, 0.1783, 0.2649], ["H", "4e", 0.1259, 0.5627, 0.3963], ["H", "4e", 0.1743, 0.6471, -0.0097], ["H", "4e", 0.322, 0.516, 0.355], ["H", "4e", 0.358, 0.5768, 0.1243], ["H", "4e", 0.3553, 0.2267, 0.4206], ["H", "4e", 0.3715, 0.2148, 0.0979], ["B", "4e", 0.3377, 0.5542, 0.7153], ["O", "4e", 0.0589, 0.2211, 0.5914], ["N", "4e", 0.0366, 0.1588, 0.3512], ["N", "4e", 0.1973, 0.5575, 0.3221], ["N", "4e", 0.2263, 0.6002, 0.0897], ["N", "4e", 0.2949, 0.2461, 0.9983], ["F", "4e", 0.1638, 0.5445, 0.6246], ["F", "4e", 0.3479, 0.647, 0.8319], ["F", "4e", 0.3949, 0.0858, 0.2731], ["F", "4e", 0.4548, 0.5976, 0.6342]], "relaxed_in": "r²SCAN+rVV10", "starting_structure": "a measured one from the Crystallography Open Database"}, "ground_state": {"method": "r²SCAN+rVV10", "program": "dft", "energy_above_hull_meV_per_atom": 19, "magnetic_order": "none"}, "notes_on_the_results": {"notes": ["Every transition is moved up by 1.09 eV, which makes the least direct gap 6.64 eV, as in HSE06. The band gap in HSE06 is 6.61 eV, and without phonons nothing is absorbed between the two.", "The transition across r²SCAN+rVV10's least direct gap, at a point near k = (0.13, 0, 0.23), is weak: its Kane energy 2|p|²/m is 0.92 eV, as a mean over polarisations. The first transition at that point whose mean Kane energy is 1 eV or more lies 0.12 eV higher. But absorption is strong just above that gap, so the transition across the least direct gap doesn't describe the edge.", "Up to 14 eV, the mean ε₂, smoothed by 0.1 eV, has peaks of 3.9 at 7.0 eV and 1.9 at 9.4 eV."]}, "run_times": {"this_property": ["HSE06 single point with band energies (76 atoms, 12 k-points, bands at 8 k-points): 39 s on 32 vCPUs (Intel Xeon).", "r²SCAN+rVV10 single point with independent-particle optics (76 atoms, 24 k-points, 323 bands, k·p interpolation between the k-points): 61 s on 16 vCPUs (Intel Xeon).", "r²SCAN+rVV10 single point with independent-particle optics (76 atoms, 24 k-points, 1 k-point for the optics, 125 empty bands): 41 s on 16 vCPUs (Intel Xeon).", "Together these used 48 vCPU-minutes."]}}